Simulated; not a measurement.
{"formula": "CuSi2P3", "space_group": "Cc", "property": "point defect", "of": {"defect": "C on P's site", "site": ["P", "4a", 0.1245, 0.2526, 0.8769]}, "method": {"name": "HSE06 supercell at one k-point, with the atoms held where r²SCAN left them after a search in PBEsol, and corrected for its size", "program": "VASP 6.6.1, with our DFT code for the band gap and the permittivities, and pydefect 0.10.1 for the correction", "known_error": "Only two deep acceptors' levels were checked, which were 0.06 and 0.13 eV deeper than measured."}, "notes": ["Only the nearest neighbours are listed, so longer bonds may be left out.", "A shallow level's depth isn't the hybrid's own, since the model takes its mass and permittivity from the study in r²SCAN."], "caution": "Some of these results are doubtful; see the notes after them.", "values": {"host_band_gap_eV": 0.98, "stable_charges": [0, -1], "transition_levels": [{"charges": "0/-1", "above_valence_band_eV": 0.05, "below_conduction_band_eV": 0.93, "kind": "shallow acceptor"}]}, "structure": {"cell": {"a": 6.383, "b": 11.104, "c": 6.389, "beta": 109.06}, "sites": [["Cu", "4a", 0, 0.0859, 0], ["Si", "4a", 0.0054, 0.249, 0.497], ["Si", "4a", 0.4834, 0.0824, 0.4958], ["P", "4a", 0.1176, 0.0832, 0.3729], ["P", "4a", 0.1245, 0.2526, 0.8769], ["P", "4a", 0.1267, 0.4183, 0.374]], "relaxed_in": "r²SCAN", "starting_structure": "a calculated one from the Alexandria database"}, "ground_state": {"method": "r²SCAN", "program": "our DFT code", "energy_above_hull_meV_per_atom": 0, "magnetic_order": "none"}, "notes_on_the_results": {"notes": ["Charges from +1 to −1 were calculated, in a supercell of 48 atoms whose images lie 9.8 Å apart. There, at one mean-value k-point, away from Γ, VASP relaxed ten defect structures with PBEsol, and then, with r²SCAN, the best at each charge that the defect held. A relaxation stops, often at its first step in the second functional, once it is predicted to gain under 4 meV more in the first or 8 meV in the second, and that gain is counted. One that runs out of steps may have up to 50 meV left. The size correction (after Kumagai and Oba) uses a static permittivity of 12.4 to 13.1 by axis, from our DFT code's perturbation theory with r²SCAN. That functional gives this crystal a direct gap of only 0.52 eV, so the permittivity is a rough one, from a coarse k-mesh that avoids the points of high symmetry. Of three sites it is on the one that is lowest at a charge of −1, by 0.03 and 0.42 eV in PBEsol. Its other charges were started only there, and on another site its levels may differ.", "VASP then ran HSE06 on two of the defect's structures and on the perfect cell, with the atoms held. Those are the states that were stable in r²SCAN or might become so, and the hybrid hasn't tested any other charge. The valence-band top is the perfect cell's highest level, moved by r²SCAN's step from its k-point to the true top, and the gap of 1.0 eV is HSE06's by our DFT code.", "As the Fermi level rises through the gap, the defect's charge goes from 0 to −1. (0/−1) is shallow: no deeper state of its hole was found, and a hydrogen-like model with a calculated band mass of 0.55 free-electron masses binds it by roughly 0.046 eV. No positive state was found to be stable in the gap.", "Counting from the valence-band top, the study from r²SCAN's energies, in the same gap, has (0/−1) shallow, about 0.046 eV from the valence-band top by a hydrogen-like model.", "At a charge of −1, it has 3 Si at 1.91 Å and 1 Cu at 2.10 Å, where P had 1 Cu at 2.26 Å and 3 Si at 2.29 Å.", "In HSE06 some of the charge is in a band at a charge of 0, so that state is left out.", "These further numbers aren't settled. A state at a charge of 0 isn't counted, since some of the charge is in a band. If it is counted, then by HSE06's own states, at 0 and −1, (0/−1) lies 0.27 eV above the valence-band top. The energy of so spread a hole depends on the cell. At its one k-point, the perfect crystal's highest filled level lies 0.05 eV below the valence-band top, and the hole gains up to 0.15 eV by exchange with itself.", "The remaining notes are on the crystal's structure and ground state.", "At its size, the gap in r²SCAN is typically 20 to 40% too narrow, by our tests, and can be under half the real one."]}, "run_times": {"this_property": ["Our DFT code, r²SCAN single point (12 atoms, 36 k-points): 8 s on 4 vCPUs (AMD EPYC).", "Our DFT code, HSE06 single point with band energies (12 atoms, 80 k-points, bands at 4 k-points): 1.9 min on 16 vCPUs (AMD EPYC).", "Our DFT code, r²SCAN single point with band energies (12 atoms, 100 k-points, bands at 4 k-points): 13 s on 4 vCPUs (AMD EPYC).", "Our DFT code, r²SCAN DFPT permittivity and Born charges with their ground state (12 atoms, 36 k-points): 66 s on 16 vCPUs (AMD EPYC).", "Our DFT code, r²SCAN DFPT Γ-point phonons with their ground state (12 atoms, 36 k-points): 7.7 min on 16 vCPUs (AMD EPYC).", "pydefect, finite-size charge corrections, 10 runs: 2 to 3 s each on 4 vCPUs (AMD EPYC), summing to 21 s.", "Its runs, timed or not, include those on the perfect crystal, and the semilocal search for the defect's structures."]}}